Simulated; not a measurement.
{"material": "amorphous Ge₃₃Sb₂₆Te₃₀S₁₁", "family": "infrared chalcogenide glasses", "design": {"base": "Ge", "second": "Sb", "second_percent": 26, "third": "S", "third_percent": 11, "fourth": "Te", "fourth_percent": 30}, "nominal_atomic_percent": {"Ge": 33.0, "S": 11.0, "Sb": 26.0, "Te": 30.0}, "method": "One cell of this glass, which learned potentials quenched from the melt and DFT then relaxed. One cell's values scatter about the glass's. The melts were cooled under a load, which was chosen to bring six trial glasses near their measured densities. So fast a quench leaves more disorder than a real glass has, and the composition may really crystallise or unmix. The cells were relaxed in r²SCAN+rVV10 at one k-point, without spin, first by VASP and then more tightly by our DFT code, which moved this cell's atoms by up to 0.30 Å. The density, the neighbours, the spectrum and HSE06's levels are our DFT code's, of the cells as it left them. The moduli, the formation energy and any dielectric constant are VASP's, of the cells as VASP had left them. A cell counts as relaxed if no force is over 0.15 eV/Å. A learned potential proposes how the ions follow a strain or a field, and directions in which it slides are pinned. That can leave one cell's modulus a fifth too high. The moduli are Voigt's averages, an upper bound. Neighbours are counted within 0.4 Å of the sum of their covalent radii but not across four-membered rings, and their means are over the atoms. The mean bond length averages each kind of bond's median. The formation energy is from the elements' crystals and molecules, whose runs had their own cutoff and k-meshes, with no correction. The electrons' responses are plain r²SCAN's. The spectrum is our DFT code's, of independent electrons on a 2×2×2 mesh, with the empty bands raised by HSE06's shift. Tauc's line is fitted where α is 100,000 to 400,000 per cm. The index is at 1550 nm, from that spectrum alone. The index leaves out the defects' absorption, below the Tauc gap or under 0.25 eV in r²SCAN. A nearly gapless cell's index can be a fifth from the others'. In plain r²SCAN this cell's gap is 0.34 eV at Γ, but it has none on the spectrum's mesh, so a gap at Γ overstates its band gap.", "check_against_measurements": {"summary": "Against measurements on chalcogenide films and glasses, this method's mean error, and its root-mean-square error in a change, were: density 3% low and 4% (32 cases, and 1 with no value); Young's modulus 14% low and 20% (32 cases); index 7% high and 11% (18 cases); dielectric constant κ 4% high and 24% (8 cases, and 2 with no value); Tauc gap 22% low and 29% (27 cases). Over amorphous materials of all sorts, they were 1% high and 2% for 50 bond lengths, and 1% high and 13% for 53 coordination numbers. Between like materials the Tauc gap did no better than predicting no change. There were too few cases to judge dielectric constant κ. No formation energy or thermal conductivity was compared. The check didn't have our DFT code's relaxation, spectra and levels, so the errors with those are untested.", "properties": {"density": {"bar": "met", "least_change_taken_as_resolved": "10%"}, "Young's modulus": {"bar": "missed, with an error in a change of 20%, against a bar of 13% and 44% for predicting no change", "least_change_taken_as_resolved": "22%"}, "refractive index": {"bar": "missed, with an error in a change of 11%, against a bar of 3.5% and 22% for predicting no change", "least_change_taken_as_resolved": "13%"}, "mean bond length": {"bar": "missed, with an error in a change of 2.7% among films, against a bar of 2% and 22% for predicting no change", "least_change_taken_as_resolved": "4%"}, "mean coordination number": {"bar": "missed, with an error in a change of 13% (15% among films), against a bar of 10% and 69% for predicting no change", "least_change_taken_as_resolved": "17%"}}, "failed": {"Tauc gap, between like materials": "an error in a change of 29%, against a bar of 9% and 24% for predicting no change"}}, "atoms_in_the_cell": {"Ge": 33, "S": 11, "Sb": 26, "Te": 30}, "density_g_per_cm3": 5.401, "youngs_modulus_gpa": null, "mean_coordination": 2.98, "mean_bond_length_angstrom": 2.682, "formation_energy_ev_per_atom": 0.031, "refractive_index": 4.894, "tauc_gap_ev": 0.274, "bulk_modulus_gpa": null, "shear_modulus_gpa": null, "hse06_gap_between_levels_at_gamma_ev": 0.449, "failures": ["It gave no response to a field. As VASP had left it, its ε∞ was very uneven or far too large, as a level in the gap can make it, and is left out."], "structure_from_the_learned_potential": {"cubic_cell_side_angstrom": 14.458, "positions_angstrom": {"Ge": [[1.325, 9.374, 9.043], [7.002, 5.2, 13.928], [1.99, 10.589, 5.53], [7.292, 6.798, 2.92], [4.136, 13.91, 3.754], [10.95, 0.555, 7.331], [1.257, 8.743, 11.368], [3.092, 7.941, 8.111], [5.409, 4.535, 1.32], [10.628, 8.964, 6.003], [13.799, 8.619, 7.812], [9.937, 9.743, 3.675], [8.724, 2.287, 4.382], [4.601, 13.483, 11.112], [4.561, 6.63, 9.633], [0.319, 5.073, 8.8], [9.023, 4.132, 0.47], [4.788, 14.405, 7.438], [0.65, 9.945, 0.313], [1.548, 10.777, 12.683], [9.393, 8.87, 0.718], [12.773, 5.597, 5.627], [11.23, 6.606, 1.856], [6.917, 7.088, 8.605], [7.672, 1.21, 12.276], [6.064, 12.514, 4.36], [6.911, 7.001, 12.005], [4.431, 1.959, 3.696], [8.384, 11.067, 12.535], [2.299, 0.015, 7.014], [9.734, 12.135, 4.492], [11.997, 12.888, 3.852], [3.509, 7.732, 11.585]], "S": [[12.247, 10.095, 7.24], [6.836, 5.726, 6.747], [5.24, 5.918, 3.101], [2.591, 10.046, 3.369], [10.397, 12.141, 12.776], [6.125, 2.508, 2.213], [10.754, 6.73, 5.869], [5.131, 0.748, 9.532], [7.425, 7.538, 0.821], [2.343, 13.172, 5.018], [6.237, 14.034, 12.952]], "Sb": [[11.31, 0.381, 10.054], [5.646, 10.69, 2.374], [9.96, 11.431, 9.11], [12.146, 10.713, 11.819], [2.234, 3.447, 3.306], [8.391, 0.514, 9.806], [4.129, 8.004, 14.175], [2.085, 5.826, 6.851], [6.665, 3.76, 8.174], [4.539, 1.342, 14.155], [14.203, 2.54, 11.92], [6.171, 12.062, 7.046], [14.089, 13.118, 9.511], [12.017, 0.645, 13.72], [11.772, 3.204, 10.499], [13.53, 2.801, 8.161], [13.285, 2.363, 4.329], [9.1, 13.082, 6.922], [13.471, 2.926, 0.395], [0.991, 11.64, 2.331], [14.161, 12.739, 12.382], [7.429, 12.252, 10.212], [4.193, 10.854, 13.189], [14.082, 6.982, 12.534], [1.08, 1.148, 9.524], [0.583, 1.272, 2.272]], "Te": [[12.75, 6.714, 9.289], [9.214, 8.525, 12.317], [8.106, 13.927, 3.465], [8.65, 9.314, 7.76], [12.649, 9.242, 14.229], [9.243, 4.974, 3.082], [3.941, 4.154, 8.973], [8.052, 11.373, 0.808], [8.339, 5.509, 10.24], [13.339, 5.267, 2.913], [1.781, 2.457, 6.068], [9.226, 1.455, 14.446], [13.112, 14.252, 5.872], [4.349, 9.401, 6.381], [1.443, 7.442, 0.525], [3.944, 13.01, 1.323], [10.931, 1.712, 2.883], [13.251, 10.585, 3.822], [5.921, 1.899, 5.934], [5.937, 3.19, 12.318], [1.403, 4.833, 11.292], [11.057, 5.355, 13.889], [2.144, 11.847, 8.921], [10.019, 2.911, 6.701], [12.521, 13.104, 1.237], [4.989, 9.765, 10.706], [2.563, 0.385, 12.434], [3.055, 4.036, 0.343], [0.171, 7.643, 5.539], [7.419, 8.905, 4.404]]}}, "structure_relaxed_by_dft": {"cubic_cell_side_angstrom": 14.415, "positions_angstrom": {"Ge": [[1.363, 9.31, 9.038], [7.3, 5.056, 14.019], [1.877, 10.62, 5.458], [7.19, 6.891, 3.096], [4.05, 13.923, 3.665], [10.862, 0.643, 7.216], [1.307, 8.58, 11.322], [3.139, 7.928, 8.061], [5.5, 4.571, 1.33], [10.557, 8.998, 6.176], [13.729, 8.644, 7.898], [9.812, 9.611, 3.767], [8.753, 2.518, 4.272], [4.513, 13.456, 11.021], [4.662, 6.606, 9.526], [0.401, 5.032, 8.81], [9.13, 3.755, 0.937], [4.737, 14.373, 7.4], [0.552, 9.834, 0.298], [1.443, 10.631, 12.601], [9.366, 8.94, 0.878], [12.736, 5.644, 5.688], [11.012, 6.615, 1.712], [7.042, 7.029, 8.502], [7.628, 1.161, 12.133], [6.021, 12.591, 4.362], [6.962, 6.777, 12.087], [4.366, 2.016, 3.672], [8.14, 10.833, 12.46], [2.256, 0.045, 6.942], [9.839, 12.118, 4.311], [11.953, 13.215, 3.56], [3.582, 7.625, 11.504]], "S": [[12.324, 10.191, 7.175], [6.901, 5.61, 6.681], [5.158, 5.92, 3.134], [2.472, 10.055, 3.32], [10.206, 11.905, 12.673], [6.11, 2.518, 2.234], [10.846, 6.791, 6.386], [5.041, 0.793, 9.489], [7.431, 7.592, 1.001], [2.256, 13.197, 4.94], [6.161, 13.943, 12.764]], "Sb": [[11.16, 0.371, 9.913], [5.685, 10.675, 2.416], [10.194, 11.705, 9.066], [11.972, 10.534, 11.703], [2.246, 3.595, 3.14], [8.286, 0.75, 9.613], [4.117, 7.922, 14.103], [2.115, 5.819, 6.813], [6.732, 3.708, 8.178], [4.592, 1.293, 14.141], [14.162, 2.402, 11.938], [6.192, 12.071, 7.083], [14.017, 12.928, 9.312], [11.961, 0.529, 13.498], [11.814, 3.172, 10.398], [13.545, 2.783, 8.12], [13.334, 2.426, 4.433], [9.168, 13.005, 6.722], [13.174, 2.853, 0.426], [0.897, 11.644, 2.205], [14.032, 12.562, 12.174], [7.555, 12.426, 9.989], [4.071, 10.76, 13.164], [14.04, 6.832, 12.361], [1.031, 0.995, 9.463], [0.556, 1.389, 2.281]], "Te": [[12.751, 6.662, 9.438], [9.175, 8.311, 12.391], [8.082, 13.954, 3.473], [8.803, 9.353, 8.189], [12.546, 9.088, 14.145], [9.257, 5.341, 3.494], [3.976, 4.149, 8.906], [7.959, 11.427, 0.85], [8.381, 5.386, 10.232], [13.148, 5.466, 2.944], [1.805, 2.46, 5.976], [9.216, 1.089, 14.212], [13.06, 14.329, 5.928], [4.216, 9.428, 6.267], [1.469, 7.378, 0.606], [4.007, 12.919, 1.252], [11.008, 1.794, 2.797], [13.133, 10.759, 3.703], [5.897, 1.874, 5.902], [5.981, 3.196, 12.361], [1.475, 4.672, 11.292], [10.886, 5.115, 13.864], [2.179, 11.76, 8.975], [9.99, 3.042, 6.638], [12.425, 12.811, 0.895], [4.996, 9.727, 10.712], [2.546, 0.444, 12.421], [3.111, 4.012, 0.337], [0.169, 7.656, 5.623], [7.349, 9.006, 4.64]]}}, "structure_as_vasp_had_left_it": {"cubic_cell_side_angstrom": 14.437, "positions_angstrom": {"Ge": [[1.365, 9.338, 9.077], [7.264, 4.983, 13.927], [1.945, 10.57, 5.495], [7.227, 6.861, 3.03], [4.105, 13.934, 3.701], [10.896, 0.658, 7.133], [1.285, 8.611, 11.366], [3.139, 7.922, 8.139], [5.516, 4.507, 1.282], [10.567, 8.967, 6.212], [13.75, 8.659, 7.94], [9.872, 9.535, 3.76], [8.849, 2.786, 4.17], [4.542, 13.458, 10.987], [4.691, 6.63, 9.619], [0.411, 5.01, 8.819], [9.098, 3.774, 0.908], [4.747, 0.014, 7.413], [0.52, 9.864, 0.324], [1.397, 10.669, 12.643], [9.337, 8.835, 0.757], [12.785, 5.631, 5.831], [11.168, 6.663, 1.686], [7.038, 7.071, 8.468], [7.613, 1.165, 12.113], [6.083, 12.614, 4.423], [6.917, 6.754, 12.026], [4.373, 2.007, 3.676], [8.053, 10.913, 12.527], [2.281, 0.055, 6.947], [9.825, 12.049, 4.359], [11.974, 13.052, 3.638], [3.557, 7.643, 11.583]], "S": [[12.309, 10.19, 7.221], [6.887, 5.647, 6.645], [5.232, 5.824, 3.13], [2.509, 10.031, 3.334], [10.158, 11.962, 12.732], [6.086, 2.434, 2.178], [10.9, 6.78, 6.559], [5.041, 0.834, 9.515], [7.365, 7.555, 0.925], [2.322, 13.189, 4.964], [6.178, 13.945, 12.772]], "Sb": [[11.169, 0.382, 9.847], [5.78, 10.674, 2.475], [10.189, 11.735, 9.064], [11.902, 10.577, 11.729], [2.266, 3.61, 3.143], [8.284, 0.805, 9.571], [4.077, 7.961, 14.197], [2.153, 5.816, 6.856], [6.746, 3.741, 8.15], [4.564, 1.24, 14.135], [14.205, 2.383, 11.935], [6.077, 12.081, 7.176], [14.03, 12.945, 9.303], [11.929, 0.619, 13.546], [11.831, 3.178, 10.414], [13.546, 2.779, 8.115], [13.36, 2.475, 4.391], [9.167, 13.062, 6.713], [13.237, 2.914, 0.402], [0.957, 11.651, 2.252], [13.99, 12.594, 12.193], [7.526, 12.501, 9.904], [4.036, 10.793, 13.224], [14.028, 6.846, 12.363], [1.034, 0.995, 9.449], [0.567, 1.402, 2.261]], "Te": [[12.788, 6.645, 9.484], [9.105, 8.383, 12.341], [8.146, 13.983, 3.578], [8.741, 9.414, 8.143], [12.525, 9.133, 14.177], [9.433, 5.556, 3.573], [3.994, 4.177, 8.941], [8.088, 11.372, 0.934], [8.414, 5.43, 10.175], [13.225, 5.389, 3.079], [1.815, 2.467, 5.981], [9.165, 1.184, 14.257], [13.087, 14.305, 5.844], [4.241, 9.287, 6.257], [1.423, 7.405, 0.651], [4.047, 12.953, 1.279], [11.036, 1.9, 2.771], [13.22, 10.703, 3.754], [5.942, 1.892, 5.887], [5.927, 3.169, 12.298], [1.461, 4.684, 11.322], [10.892, 5.123, 13.907], [2.189, 11.789, 9.005], [10.052, 3.091, 6.604], [12.512, 12.977, 0.961], [4.972, 9.744, 10.772], [2.52, 0.362, 12.413], [3.102, 4.014, 0.325], [0.178, 7.662, 5.669], [7.36, 8.971, 4.592]]}}, "notes_on_the_results": {"why_null": "Values of youngs_modulus_gpa, bulk_modulus_gpa and shear_modulus_gpa that aren't known to be sound are left out."}, "run_times": ["melt and quench on a learned NEP in LAMMPS, and an anneal on PET-MAD-S 1.6, 6 runs (100 atoms): 772 to 1,174 s each on 4 vCPUs (AMD EPYC, Intel Xeon).", "r²SCAN+rVV10 relaxation in our DFT code, 6 runs (100 atoms): 86 to 165 s each on 8 vCPUs (AMD EPYC).", "r²SCAN optical spectrum and HSE06 levels in our DFT code, 6 runs (100 atoms): 103 to 233 s each on 16 vCPUs (AMD EPYC, Intel Xeon)."]}